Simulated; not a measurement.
{"material": "amorphous Ge₄₄Te₅₆", "family": "infrared chalcogenide glasses", "design": {"base": "Te", "second": "Ge", "second_percent": 44, "third": null, "third_percent": 0, "fourth": null, "fourth_percent": 0}, "nominal_atomic_percent": {"Ge": 44.0, "Te": 56.0}, "method": "A learned potential (a NEP) cooled 6 melts of about 100 atoms (starting temperature 1200 K) at 0.7 to 2.1 K/ps, under 0.3 GPa, and another, PET-MAD, annealed them. r²SCAN+rVV10 then relaxed each glass's atoms and volume at 0 K. The melts were cooled under a load, which was chosen to bring six trial glasses near their measured densities. So fast a quench leaves more disorder than a real glass has, and the composition may really crystallise or unmix. The cells were relaxed in r²SCAN+rVV10 at one k-point, without spin, first by VASP and then more tightly by our DFT code, which moved a cell's atoms by up to 0.97 Å. The density, the neighbours, the spectrum and HSE06's levels are our DFT code's, of the cells as it left them. The moduli, the formation energy and any dielectric constant are VASP's, of the cells as VASP had left them. A cell counts as relaxed if no force is over 0.15 eV/Å. A learned potential proposes how the ions follow a strain or a field, and directions in which it slides are pinned. That can leave one cell's modulus a fifth too high. The moduli are Voigt's averages, an upper bound. Neighbours are counted within 0.4 Å of the sum of their covalent radii but not across four-membered rings, and their means are over the atoms. The mean bond length averages each kind of bond's median. The formation energy is from the elements' crystals and molecules, whose runs had their own cutoff and k-meshes, with no correction. The electrons' responses are plain r²SCAN's. The spectrum is our DFT code's, of independent electrons on a 2×2×2 mesh, with the empty bands raised by HSE06's shift. Tauc's line is fitted where α is 100,000 to 400,000 per cm. The index is at 1550 nm, from that spectrum alone. The index leaves out the defects' absorption, below the Tauc gap or under 0.25 eV in r²SCAN. A nearly gapless cell's index can be a fifth from the others'. The gap between a cell's HSE06 levels is left out where its gap at Γ in r²SCAN+rVV10 is under 0.25 eV, as such a cell may have a lower state with spin. In plain r²SCAN the mean gap of the cells whose HSE06 gaps are given is 0.42 eV at Γ, but 0.25 eV on the spectrum's mesh, so a gap at Γ can overstate a cell's band gap.", "check_against_measurements": {"summary": "Against measurements on chalcogenide films and glasses, this method's mean error, and its root-mean-square error in a change, were: density 3% low and 4% (32 cases, and 1 with no value); Young's modulus 14% low and 20% (32 cases); index 7% high and 11% (18 cases); dielectric constant κ 4% high and 24% (8 cases, and 2 with no value); Tauc gap 22% low and 29% (27 cases). Over amorphous materials of all sorts, they were 1% high and 2% for 50 bond lengths, and 1% high and 13% for 53 coordination numbers. Between like materials the Tauc gap did no better than predicting no change. There were too few cases to judge dielectric constant κ. No formation energy or thermal conductivity was compared. The check didn't have our DFT code's relaxation, spectra and levels, so the errors with those are untested.", "properties": {"density": {"bar": "met", "least_change_taken_as_resolved": "10%"}, "Young's modulus": {"bar": "missed, with an error in a change of 20%, against a bar of 13% and 44% for predicting no change", "least_change_taken_as_resolved": "22%"}, "refractive index": {"bar": "missed, with an error in a change of 11%, against a bar of 3.5% and 22% for predicting no change", "least_change_taken_as_resolved": "13%"}, "mean bond length": {"bar": "missed, with an error in a change of 2.7% among films, against a bar of 2% and 22% for predicting no change", "least_change_taken_as_resolved": "4%"}, "mean coordination number": {"bar": "missed, with an error in a change of 13% (15% among films), against a bar of 10% and 69% for predicting no change", "least_change_taken_as_resolved": "17%"}}, "failed": {"Tauc gap, between like materials": "an error in a change of 29%, against a bar of 9% and 24% for predicting no change"}}, "density_g_per_cm3": {"mean": 5.472, "standard_error": 0.061, "cells": 6}, "youngs_modulus_gpa": null, "refractive_index": null, "tauc_gap_ev": {"mean": 0.429, "standard_error": 0.049, "cells": 6}, "mean_coordination": {"mean": 2.923, "standard_error": 0.018, "cells": 6}, "mean_bond_length_angstrom": {"mean": 2.698, "standard_error": 0.018, "cells": 6}, "formation_energy_ev_per_atom": {"mean": 0.059, "standard_error": 0.004, "cells": 6}, "reuss_lower_bound_on_youngs_modulus_gpa": null, "neighbours": {"Ge": {"Ge": {"number": 0.606, "median_distance_angstrom": 2.536}, "Te": {"number": 2.928, "median_distance_angstrom": 2.71}}, "Te": {"Ge": {"number": 2.301, "median_distance_angstrom": 2.71}, "Te": {"number": 0.143, "median_distance_angstrom": 2.865}}}, "spectrum": {"note": "Near and below the gap it includes the defect states that so fast a quench leaves. There one cell's transition can dominate, and so coarse a mesh can exaggerate it. Points that those lowest transitions dominate are left out.", "photon_energy_ev": [0.9, 1.4, 1.9, 2.4, 2.9, 3.4], "epsilon_2": [7.655, 12.312, 14.357, 15.472, 16.338, 15.914]}, "each_cells_hse06_gap_between_levels_at_gamma_ev": [0.604, 0.804, null, 0.513, 0.645, null], "hse06_shift_of_the_spectrum_ev": 0.262, "each_cells_refractive_index": [null, 4.409, 4.527, null, 4.4, 4.968], "notes_on_the_results": {"why_null": "Values of refractive_index and each_cells_refractive_index that aren't known to be sound are left out. Values of youngs_modulus_gpa and reuss_lower_bound_on_youngs_modulus_gpa that aren't known to be sound are left out.", "remarks": ["4 of the 6 melts showed Bragg peaks at first, and ended amorphous only when cooled again, faster.", "Cell 1 gave no response to a field. As VASP had left it, its gap in r²SCAN is under 0.25 eV on the spectrum's finer mesh, which is too narrow for a finite field, and its response is left out.", "Cell 2 gave no response to a field. As VASP had left it, its gap in r²SCAN is under 0.25 eV, which is too narrow for a finite field.", "Cell 3 gave no response to a field. As VASP had left it, its gap in r²SCAN is under 0.25 eV, which is too narrow for a finite field.", "Cell 4 gave no response to a field. As VASP had left it, its gap in r²SCAN is under 0.25 eV on the spectrum's finer mesh, which is too narrow for a finite field, and its response is left out.", "HSE06's highest filled and lowest empty levels at Γ may be a defect's.", "HSE06's shift is how much further apart it puts the six levels on each side of the gap, on average, than r²SCAN does.", "Tauc's line is fitted to the cells' mean r²SCAN spectrum of independent electrons, raised by HSE06's shift, where α is 100,000 to 400,000 cm⁻¹.", "The cells that have a spectrum have a mean density of 5.472 g/cm³."]}, "run_times": ["melt and quench on a learned NEP in LAMMPS, and an anneal on PET-MAD-S 1.6, 6 runs (100 atoms): 686 to 1,038 s each on 4 vCPUs (Intel Xeon).", "r²SCAN+rVV10 relaxation in our DFT code, 6 runs (100 atoms): 76 to 229 s each on 8 vCPUs (AMD EPYC).", "r²SCAN optical spectrum and HSE06 levels in our DFT code, 6 runs (100 atoms): 137 to 371 s each on 16 vCPUs (AMD EPYC, Intel Xeon)."]}